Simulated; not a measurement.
{"molecule": "RuCl2", "what": "How ruthenium dichloride ionises, takes up an electron and breaks into ions, in the gas", "formula": "Cl2Ru", "about": "Each species is calculated as one molecule in vacuum, in its lowest form found. Molecules are chosen to fill series, and some have never been made.", "series": ["The ions of MCl2, in the gas", "The ions of RuClX, in the gas", "The ions of RuX2, in the gas", "The ions of RuOₙCl2, in the gas", "The ions of RuCp₂₋ₙClₙ, in the gas", "The ions of Ru(allyl)₂₋ₙClₙ, in the gas", "The ions of RuHₙCl2, in the gas", "The ions of RuH₂₋ₙClₙ, in the gas", "The ions of RuMe₂₋ₙClₙ, in the gas", "The ions of RuFₙCl2, in the gas", "The ions of RuF₂₋ₙClₙ, in the gas", "The ions of RuClₙ, in the gas", "The ions of RuCl2Brₙ, in the gas", "The ions of RuCl₂₋ₙBrₙ, in the gas", "The ions of RuCl₂₋ₙ(NH2)ₙ, in the gas", "The ions of RuCl₂₋ₙ(OH)ₙ, in the gas", "The ions of RuCl2(CO)ₙ, in the gas", "Ions by the loss of Cl from MCl2, in the gas", "Ions by the loss of Cl from RuClX, in the gas", "Ions by the loss of X from RuClX, in the gas", "Ions by the loss of X from RuX2, in the gas", "Ions by the loss of Cl from RuOₙCl2, in the gas", "Ions by the loss of Cl from RuHₙCl2, in the gas", "Ions by the loss of Cl from RuFₙCl2, in the gas", "Ions by the loss of Cl from RuClₙ, in the gas", "Ions by the loss of Cl from RuCl2Brₙ, in the gas", "Ions by the loss of Cl from RuCl2(CO)ₙ, in the gas"], "method": {"program": "PySCF 2.15.1, with density fitting. Our own code converges most of its orbitals, by direct minimisation, moves the atoms, and does some of its sums in a faster order.", "structures": "Relaxed in ωB97X-D3(BJ) and def2-TZVP (def2-SVP on C and H past 12 atoms), with core potentials beyond Kr, and with diffuse s and p functions for an anion. Differences of its forces gave the harmonic vibrations. Hirshfeld's charges and spins rest on spherical, spin-restricted Hartree–Fock atoms in their ground configurations, with fractional fillings.", "search": "A neutral's shapes, conformers and spins were searched with the learned potential OrbMol-v2, and then with DFT. Each ion was relaxed in its likely spins, first in def2-SVP, from the neutral's structure, from forms that the potential proposed and, with up to 8 atoms, from stretched and bent ones. It's the lowest form that any start reached, even if its bonds changed. Other isomers weren't searched for, and may lie lower.", "energies": "Differences of single points on those structures, with all electrons and scalar relativity (X2C), in x2c-TZVPPall with diffuse s, p and d functions (on H, x2c-TZVPall with a diffuse s). Each electronic state is the lowest found in ωB97X-D3(BJ), and the other methods start from it. Open shells are unrestricted, and so is a singlet where that was found to lower it. The main method is ωB97M-V, whose VV10 term is added after convergence, and B2GP-PLYP is a double hybrid. Each species has the spin that is lowest in ωB97M-V, unless all three other functionals put another lower. PBE0, and r²SCAN more so, tend to spread a hole or an extra electron too widely, which makes such ions too stable. An anion counts only if it holds its electron, in ωB97M-V and at its own structure, since the energy of one that doesn't depends on the basis.", "CCSD(T)": "On BHandHLYP's determinant of the same state, in x2c-QZVPPall with diffuse s to f functions (on H, x2c-TZVPPall with diffuse s and p). The empty orbitals are cut to the natural ones with fillings over about 10⁻⁴, and MP2 adds the rest. The valence is correlated, with the outer core of groups 1 to 12 and the filled d shell of groups 13 and 14. It isn't extrapolated to a complete basis.", "shared_terms": "Every method's value includes the same spin–orbit shift, from two-component X2C with Boettger's screening, in a split-valence basis, with 30% exact and 70% non-collinear Slater exchange, whose spin part is scaled where a transition metal's spin would otherwise change. In tests that scaling itself lowered a state by up to 0.14 eV (2% of an ionisation energy), and which states had it isn't recorded. The shift can also miss much of a degenerate level's lowering, which matters most in small radicals of heavy metals. Adiabatic values and thresholds are for 0 K, with the same unscaled zero-point energies. Vertical ones have none. An affinity is positive where the anion lies below the neutral.", "neutrals_whose_search_was_refined_in_PBE0-D3(BJ)_in_dft": ["RuCl2", "RuCl"]}, "checks_against_measurements": ["On 24 measured vertical ionisation energies of transition metals' compounds (d⁰ and d¹⁰ halides and oxides, metallocenes and two carbonyls), ωB97M-V is off by a mean of 0.22 eV (2.3%), which passes the limit of 5% that was set beforehand, as do its trends. It had no case like this one, so this counts as unchecked.", "On 23 measured adiabatic ionisation energies of transition metals' compounds (small oxides, carbonyls, Cp compounds and three monofluorides), ωB97M-V is off by a mean of 0.22 eV (2.9%), which passes the limit of 5% that was set beforehand, as do its trends. It had no case like this one, so this counts as unchecked.", "On 36 measured adiabatic electron affinities of transition metals' compounds (mostly oxides and carbonyls, with only two halides), ωB97M-V is off by a mean of 0.20 eV (9.8%), which passes the limit of 12% that was set beforehand, as do its trends. It had no case like this one, so this counts as unchecked.", "On 14 measured vertical detachment energies (two thirds of them of metal halides' closed-shell anions), ωB97M-V is off by a mean of 0.13 eV (2.7%), but that is too few to judge. It gave no value for 1 more. Its mean signed error is -2.0%, and its largest is 0.22 eV. Its differences between related molecules are 17% off, and 5 of the 5 that are clearly not zero have the right sign. The other methods' mean errors are PBE0-D3(BJ) 11.1% on 14, r²SCAN-D4 15.0% on 14, B2GP-PLYP-D3(BJ) 5.4% on 14, CCSD(T) 1.2% on 14.", "On 16 measured thresholds of dissociative ionisation (of halomethanes, three hydrides and three carbonyls), ωB97M-V is off by a mean of 0.25 eV (2.1%), which passes the limit of 3% that was set beforehand, as do its trends. It had no case like this one, so this counts as unchecked.", "Vertical affinities and the other thresholds have no check of their own."], "check_of_the_search": "120 of these molecules, of up to 25 atoms, were drawn at random and calculated again from other starts, with twice the search. Of 63 main-group ones, 59 kept their ionisation energies and adiabatic affinity within 0.05 eV (about 0.5% of an ionisation energy), and in 1 a value changed by over 0.2 eV or only one search found the ion. Of 57 with a transition metal, 54 kept their ionisation energies and adiabatic affinity within 0.05 eV (about 0.5% of an ionisation energy), and in none a value changed by over 0.2 eV or only one search found the ion.", "check_in_a_second_code": "Psi4 1.11 repeated ωB97M-V's single points for 56 small molecules drawn at random, from its own first guess and with no search for the electronic state. Of 99 adiabatic ionisation energies and affinities, 88 agree within 0.02 eV (about 0.2% of an ionisation energy, or 1% of an affinity), and 9 differ by over 0.1 eV. In 8 of those Psi4's total energies are the higher, as they would be if it stopped in a higher state. The median difference is 0.3 meV. ", "ionisation": {"vertical_ionisation_energy": {"eV": {"ωB97M-V": 10.28, "PBE0-D3(BJ)": 9.93, "r²SCAN-D4": 9.69, "B2GP-PLYP-D3(BJ)": 9.98, "CCSD(T)": 9.99}, "agreement": "They agree on its sign, and span 0.59 eV (6% of ωB97M-V's).", "of_which_eV": {"spin–orbit": 0.03}}, "adiabatic_ionisation_energy": {"eV": {"ωB97M-V": 9.78, "PBE0-D3(BJ)": 9.65, "r²SCAN-D4": 9.43, "B2GP-PLYP-D3(BJ)": 9.64, "CCSD(T)": 9.78}, "agreement": "They agree on its sign, and span 0.35 eV (4% of ωB97M-V's).", "of_which_eV": {"zero-point": 0.01, "spin–orbit": -0.1}}, "the_ion's_relaxation_from_the_neutral's_structure_in_ωB97M-V_eV": -0.39, "the_orbital_that_is_emptied_in_ωB97M-V": {"percent_on": {"Ru 4d": 100}, "rms_radius_Å": 1.0, "without_that_electron_it_is_a": "sextet"}}, "attachment": {"vertical_electron_affinity": {"eV": {"ωB97M-V": 2.65, "PBE0-D3(BJ)": 2.42, "r²SCAN-D4": 2.42, "B2GP-PLYP-D3(BJ)": 2.61, "CCSD(T)": 2.59}, "agreement": "They agree on its sign, and span 0.23 eV (9% of ωB97M-V's).", "of_which_eV": {"spin–orbit": 0.01}}, "adiabatic_electron_affinity": {"eV": {"ωB97M-V": 2.74, "PBE0-D3(BJ)": 2.48, "r²SCAN-D4": 2.47, "B2GP-PLYP-D3(BJ)": 2.67, "CCSD(T)": 2.65}, "agreement": "They agree on its sign, and span 0.27 eV (10% of ωB97M-V's).", "of_which_eV": {"zero-point": 0.01, "spin–orbit": 0.01}}, "anion's_vertical_detachment_energy": {"eV": {"ωB97M-V": 2.8, "PBE0-D3(BJ)": 2.56, "r²SCAN-D4": 2.55, "B2GP-PLYP-D3(BJ)": 2.74, "CCSD(T)": 2.71}, "agreement": "They agree on its sign, and span 0.25 eV (9% of ωB97M-V's).", "of_which_eV": {"spin–orbit": 0.01}}, "the_ion's_relaxation_from_the_neutral's_structure_in_ωB97M-V_eV": -0.08, "the_extra_electron's_orbital_in_the_relaxed_anion_in_ωB97M-V": {"percent_on": {"Ru 4d": 57, "Ru 5s": 36, "Cl 3p": 6}, "rms_radius_Å": 1.6, "without_that_electron_it_is_a": "quintet"}}, "breaking": {"a_threshold_is": "The least energy that an electron has to bring, for two parts at rest in their lowest forms. An ion can appear later than that, since no barrier or rate of breaking is calculated, and attachment happens only at the molecule's resonances, which aren't calculated either. A negative threshold means that the step gives out energy. To break a bond into neutrals or an ion pair, an electron usually has to excite the molecule first, which can take several eV more than the energy given. Only the breaks that are listed were calculated, and another, such as one within a ligand or the loss of H2 or HX, may need less.", "breaks": [{"parts": [{"species": "RuCl", "name": "ruthenium monochloride", "spins": {"RuCl": "quartet", "RuCl⁺": "quintet", "RuCl⁻": "quintet"}, "in_ωB97M-V_eV": {"adiabatic ionisation energy": 8.3, "adiabatic electron affinity": 1.24}}, {"species": "Cl", "name": "chlorine atom", "spins": {"Cl": "doublet", "Cl⁺": "triplet", "Cl⁻": "singlet"}, "in_ωB97M-V_eV": {"adiabatic ionisation energy": 12.99, "adiabatic electron affinity": 3.59}}], "thresholds": [{"bond dissociation energy at 0 K": "RuCl2 → RuCl + Cl", "eV": {"ωB97M-V": 3.81, "PBE0-D3(BJ)": 4.0, "r²SCAN-D4": 4.22, "B2GP-PLYP-D3(BJ)": 3.91, "CCSD(T)": 4.05}, "agreement": "They agree on its sign, and span 0.41 eV (11% of ωB97M-V's).", "of_which_eV": {"zero-point": -0.03, "spin–orbit": -0.2}}, {"dissociative ionisation": "e⁻ + RuCl2 → RuCl⁺ + Cl + 2 e⁻", "eV": {"ωB97M-V": 12.11, "PBE0-D3(BJ)": 12.15, "r²SCAN-D4": 12.27, "B2GP-PLYP-D3(BJ)": 12.09, "CCSD(T)": 12.17}, "agreement": "They agree on its sign, and span 0.18 eV (1% of ωB97M-V's).", "of_which_eV": {"zero-point": -0.03, "spin–orbit": -0.04}, "dissociation_energy_of_RuCl2⁺_into_these_in_ωB97M-V_eV": 2.34}, {"dissociative ionisation": "e⁻ + RuCl2 → RuCl + Cl⁺ + 2 e⁻", "eV": {"ωB97M-V": 16.8, "PBE0-D3(BJ)": 16.97, "r²SCAN-D4": 17.25, "B2GP-PLYP-D3(BJ)": 16.8, "CCSD(T)": 16.95}, "agreement": "They agree on its sign, and span 0.45 eV (3% of ωB97M-V's).", "of_which_eV": {"zero-point": -0.03, "spin–orbit": -0.17}, "dissociation_energy_of_RuCl2⁺_into_these_in_ωB97M-V_eV": 7.02}, {"dissociative attachment": "e⁻ + RuCl2 → RuCl⁻ + Cl", "eV": {"ωB97M-V": 2.57, "PBE0-D3(BJ)": 2.67, "r²SCAN-D4": 2.71, "B2GP-PLYP-D3(BJ)": 2.52, "CCSD(T)": 2.48}, "agreement": "They agree on its sign, and span 0.23 eV (9% of ωB97M-V's).", "of_which_eV": {"zero-point": -0.04, "spin–orbit": -0.05}, "dissociation_energy_of_RuCl2⁻_into_these_in_ωB97M-V_eV": 5.32}, {"dissociative attachment": "e⁻ + RuCl2 → RuCl + Cl⁻", "eV": {"ωB97M-V": 0.23, "PBE0-D3(BJ)": 0.48, "r²SCAN-D4": 0.65, "B2GP-PLYP-D3(BJ)": 0.41, "CCSD(T)": 0.53}, "agreement": "They agree on its sign, and span 0.42 eV (183% of ωB97M-V's).", "of_which_eV": {"zero-point": -0.03, "spin–orbit": -0.16}, "dissociation_energy_of_RuCl2⁻_into_these_in_ωB97M-V_eV": 2.97}, {"ion pair": "e⁻ + RuCl2 → RuCl⁺ + Cl⁻ + e⁻", "eV": {"ωB97M-V": 8.53, "PBE0-D3(BJ)": 8.63, "r²SCAN-D4": 8.7, "B2GP-PLYP-D3(BJ)": 8.58, "CCSD(T)": 8.65}, "agreement": "They agree on its sign, and span 0.17 eV (2% of ωB97M-V's).", "of_which_eV": {"zero-point": -0.03, "spin–orbit": 0.0}}]}], "notes": ["In ωB97M-V the lowest dissociative ionisation here is e⁻ + RuCl2 → RuCl⁺ + Cl + 2 e⁻, at 12.11 eV. It's the lowest in the other methods too.", "In ωB97M-V the lowest dissociative attachment here is e⁻ + RuCl2 → RuCl + Cl⁻, at 0.23 eV. It's the lowest in the other methods too."]}, "structures": [{"species": "RuCl2", "spin": "quintet", "⟨S²⟩_in_ωB97M-V": 6.01, "spins_relaxed": ["triplet", "quintet"], "in_ωB97X-D3(BJ)": {"parts": [{"part": "Ru", "count": 1, "Hirshfeld_charge_e": 0.54, "Hirshfeld_spin": 3.47}, {"part": "Cl", "count": 2, "distances_Å": {"Ru–Cl": 2.236}, "Hirshfeld_charge_e": -0.27, "Hirshfeld_spin": 0.27}], "angles_degrees": {"Cl–Ru–Cl": [180]}, "zero_point_energy_eV": 0.057, "harmonic_wavenumbers_cm⁻¹": "64 66 362 431", "atoms_Å": "Ru 0.000 0.000 0.000; Cl 2.056 -0.325 0.815; Cl -2.056 0.324 -0.815"}}, {"species": "RuCl2⁺", "spin": "quartet", "⟨S²⟩_in_ωB97M-V": 3.77, "spins_relaxed": ["doublet", "quartet", "sextet"], "electronic_energies_of_other_low_spins_over_this_one_eV": {"sextet": {"ωB97M-V": 0.2, "PBE0-D3(BJ)": 0.03, "r²SCAN-D4": 0.01, "B2GP-PLYP-D3(BJ)": 0.09}}, "starts_relaxed": {"by the learned potential": 48, "by DFT": 19}, "in_ωB97X-D3(BJ)": {"parts": [{"part": "Ru", "count": 1, "Hirshfeld_charge_e": 0.85, "Hirshfeld_spin": 2.44}, {"part": "Cl", "count": 2, "distances_Å": {"Ru–Cl": 2.107}, "Hirshfeld_charge_e": 0.08, "Hirshfeld_spin": 0.28}], "angles_degrees": {"Cl–Ru–Cl": [109]}, "zero_point_energy_eV": 0.067, "harmonic_wavenumbers_cm⁻¹": "110 481 496", "atoms_Å": "Ru 0.000 0.000 0.000; Cl 1.126 -0.241 1.765; Cl -2.037 0.210 0.495"}}, {"species": "RuCl2⁻", "spin": "quartet", "⟨S²⟩_in_ωB97M-V": 3.77, "spins_relaxed": ["doublet", "quartet"], "starts_relaxed": {"by the learned potential": 36, "by DFT": 12}, "in_ωB97X-D3(BJ)": {"parts": [{"part": "Ru", "count": 1, "Hirshfeld_charge_e": -0.06, "Hirshfeld_spin": 2.74}, {"part": "Cl", "count": 2, "distances_Å": {"Ru–Cl": 2.312}, "Hirshfeld_charge_e": -0.47, "Hirshfeld_spin": 0.13}], "angles_degrees": {"Cl–Ru–Cl": [180]}, "zero_point_energy_eV": 0.049, "harmonic_wavenumbers_cm⁻¹": "79 80 287 346", "atoms_Å": "Ru 0.000 0.000 0.000; Cl 1.975 0.934 -0.757; Cl -1.975 -0.929 0.761"}}], "run_times": ["ωB97X-D3(BJ) relaxations of a neutral species, with its vibrations, and its single points in four functionals and with spin–orbit coupling, and its ions at that structure, its Hartree–Fock orbitals and its dipole in small fields, in PySCF, 3 runs (1 to 3 atoms): 20 to 477 s each on 4 vCPUs (AMD EPYC).", "CCSD(T) in a quadruple-zeta basis, in PySCF, 9 runs (2 to 3 atoms): 70 to 475 s each on 8 vCPUs (AMD EPYC, Intel Xeon).", "search over the ions' shapes, conformers and spins, with the learned potential OrbMol-v2 (3 atoms): 21 s on 4 vCPUs (AMD EPYC).", "ωB97X-D3(BJ) relaxations of a cation, with its vibrations, and its single points in four functionals and with spin–orbit coupling, in PySCF, 3 runs (1 to 3 atoms): 14 to 670 s each on 4 vCPUs (AMD EPYC).", "ωB97X-D3(BJ) relaxations of an anion, with its vibrations, and its single points in four functionals and with spin–orbit coupling, in PySCF, 3 runs (1 to 3 atoms): 13 to 415 s each on 4 vCPUs (AMD EPYC).", "CCSD(T) in a quadruple-zeta basis, in PySCF, 3 runs (1 atoms): 6 to 10 s each on 4 vCPUs (AMD EPYC)."]}